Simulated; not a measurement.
{"molecule": "BClBr", "what": "The cross section and rate for the ionisation of bromochloroboron by electrons, with its polarisability, in the gas", "formula": "BBrCl", "about": "Each species is calculated as one molecule in vacuum, in its lowest form found. Molecules are chosen to fill series, and some have never been made.", "series": ["The ions of MClBr, in the gas", "The ions of BBrX, in the gas", "The ions of BClX, in the gas", "The ions of BClₙBr, in the gas", "The ions of BCl₂₋ₙBrₙ, in the gas", "The ions of BClBrₙ, in the gas"], "method": {"structure": "The lowest form found of the neutral, a doublet, from starts that the learned potential OrbMol-v2 proposed. It was relaxed in ωB97X-D3(BJ), in PySCF.", "cross_section": "The binary-encounter-Bethe (BEB) model of Kim and Rudd (Phys. Rev. A 50, 3954), a formula with no fitted constant, on the binding and kinetic energies of Hartree–Fock orbitals from PySCF 2.15.1. Those are in def2-TZVP. The level with the largest share (94%) of the orbital that ωB97X-D3(BJ)'s ion lacks is moved to ωB97M-V's vertical ionisation energy, as is any that lies above that, and the others keep Hartree–Fock's energies, which are often too deep. The rates depend strongly on those levels, so they're rougher than the peak. It's the total over all the ions that a collision gives, but leaves out excitation followed by autoionisation. Orbitals of like energies are listed together. Atoms beyond Ne have that basis uncontracted, and SBKJC core potentials, after Huo and Kim (Chem. Phys. Lett. 319, 576). Ionisation from those cores is left out.", "on_G₀W₀'s_levels": "The same sum, on ωB97X-D3(BJ)'s orbitals in that basis, with their binding energies from PySCF's G₀W₀ (density-fitted, by analytic continuation), and with no level moved. Each estimates a band of the photoelectron spectrum, without spin–orbit coupling, though beyond about 20 eV a real band often breaks up into satellites. Levels that DFT puts deeper than 40 eV only keep DFT's energies, and are marked so. A level's make-up is Löwdin's, in the free atoms' orbitals. Each spin has levels of its own, which only roughly stand for the ion's multiplets.", "dipole_and_polarisability": "ωB97M-V without its VV10 term, in PySCF, with all electrons in x2c-TZVPPall and diffuse functions. The polarisability is the electronic part alone, from the dipole in small static fields."}, "checks_against_measurements": ["On 13 measured peak cross sections of main-group molecules (etchants, CO2 and halides of Si, Ga, Ge and Sn), BEB on Hartree–Fock's levels is off by a mean of 1.54 Å² (20.6%), and it misses the limits that were set beforehand (20% in values, 50% in their differences, and 85% of those with the right sign). Its mean signed error is -9.8%, and its largest is 3.71 Å². Its differences between related molecules are 38% off, and 10 of the 11 that are clearly not zero have the right sign. On those 13, BEB on G₀W₀'s levels is off by 22.7%, and misses the limits too. On 7 more (alcohols, oxides of nitrogen and C2H2), which are too few to judge, the two are off by 12.5% and 20.6%, or 16.1% and 19.5% with a rough value for SiMe4.", "The rates, and the cross sections away from the peak, aren't checked.", "On 240 measured photoelectron bands up to 20 eV, of 50 small closed-shell molecules with no metal (matched in order), G₀W₀ is off by a mean of 0.24 eV (1.6%) and at most 1.0 eV, which passes the limit of 3% that was set beforehand. On 58 measured first bands of closed shells, many with heavy atoms, G₀W₀ is off by a mean of 0.15 eV (1.3%) and at most 0.5 eV, which passes the limit of 3% that was set beforehand. Radicals' aren't checked.", "On 16 measured polarisabilities (of hydrides, halides, three metallocenes and OsO4), ωB97M-V is off by a mean of 0.31 Å³ (3.6%), which passes the limit of 6% that was set beforehand, as do its trends. It had no case like this one, so this counts as unchecked."], "vertical_ionisation_energy_eV": {"ωB97M-V": 8.48, "PBE0-D3(BJ)": 8.69, "r²SCAN-D4": 8.71, "B2GP-PLYP-D3(BJ)": 8.56, "CCSD(T)": 8.56}, "Hartree–Fock_orbitals_[binding_eV,kinetic_eV,electrons]": [[9.7, 25.4, 1, "moved to the ionisation energy"], [11.8, 19.6, 1], [12.1, 18.8, 2], [12.1, 21.0, 1], [13.6, 21.7, 1], [14.1, 21.2, 2], [14.9, 21.8, 2], [15.5, 22.8, 1], [17.8, 25.8, 1], [18.7, 26.6, 1], [29.0, 14.2, 2], [31.2, 15.8, 2], [210.3, 297.0, 2]], "BEB_cross_section_Å²": {"10 eV": 0.174, "12 eV": 0.406, "15 eV": 1.43, "20 eV": 3.61, "30 eV": 6.4, "50 eV": 8.45, "70 eV": 8.71, "100 eV": 8.25, "200 eV": 6.27, "500 eV": 3.55, "1000 eV": 2.12}, "its_peak": {"eV": 66, "Å²": 8.72}, "BEB_rate_coefficient_for_Maxwellian_electrons_m³_per_s": {"kT = 2 eV": {"value": 2.8e-16, "with_the_methods'_highest_and_lowest_ionisation_energies": [2.6e-16, 2.8e-16]}, "kT = 3 eV": {"value": 2.1e-15, "with_the_methods'_highest_and_lowest_ionisation_energies": [2e-15, 2.1e-15]}, "kT = 5 eV": {"value": 1.3e-14, "with_the_methods'_highest_and_lowest_ionisation_energies": [1.3e-14, 1.3e-14]}, "kT = 10 eV": {"value": 6.5e-14, "with_the_methods'_highest_and_lowest_ionisation_energies": [6.4e-14, 6.5e-14]}}, "on_G₀W₀'s_levels": {"G₀W₀_levels_[binding_eV,kinetic_eV,electrons,make-up]": [[8.8, 26.1, 1, "34% B 2p, 24% B 2s"], [11.5, 20.4, 1, "77% Br 4p, 21% Cl 3p"], [11.8, 20.0, 3, "76% Br 4p, 22% Cl 3p"], [13.1, 21.3, 1, "64% Cl 3p, 22% Br 4p"], [13.6, 21.0, 3, "65% Cl 3p"], [14.4, 23.0, 1, "45% Br 4p, 32% Cl 3p"], [14.8, 23.1, 1, "45% Br 4p, 33% Cl 3p"], [16.9, 26.3, 1, "48% Cl 3p"], [17.3, 26.9, 1, "44% Cl 3p, 24% B 2s"], [25.0, 14.5, 2, "72% Br 4s"], [26.6, 16.0, 2, "68% Cl 3s"], [189.6, 296.5, 2, "100% B 1s", "DFT's"]], "BEB_cross_section_Å²": {"10 eV": 0.118, "12 eV": 0.394, "15 eV": 1.6, "20 eV": 3.97, "30 eV": 6.96, "50 eV": 9.12, "70 eV": 9.35, "100 eV": 8.82, "200 eV": 6.66, "500 eV": 3.76, "1000 eV": 2.24}, "its_peak": {"eV": 64, "Å²": 9.37}, "BEB_rate_coefficient_for_Maxwellian_electrons_m³_per_s": {"kT = 2 eV": 2.8e-16, "kT = 3 eV": 2.2e-15, "kT = 5 eV": 1.4e-14, "kT = 10 eV": 7e-14}, "agreement": "Its first level, at 8.83 eV, is 4% above ωB97M-V's vertical ionisation energy without its spin–orbit shift. Its peak is 7% above that on Hartree–Fock's levels, and its rate at kT = 3 eV is 4% above theirs."}, "in_ωB97M-V": {"dipole_moment_D": 0.33, "mean_polarisability_Å³": 7.83}, "atoms_in_ωB97X-D3(BJ)_Å": "B 0.000 0.000 0.000; Cl 0.713 0.385 -1.515; Br 0.704 -1.210 1.260", "run_times": ["ωB97X-D3(BJ) relaxations of a neutral species, with its vibrations, and its single points in four functionals and with spin–orbit coupling, and its ions at that structure, its Hartree–Fock orbitals and its dipole in small fields, in PySCF (3 atoms): 126 s on 4 vCPUs (AMD EPYC).", "ωB97X-D3(BJ) single points of a neutral and its cation, with the neutral's Hartree–Fock orbitals and G0W0 levels, in PySCF (3 atoms): 41 s on 4 vCPUs (AMD EPYC)."]}